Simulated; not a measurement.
{"subject": "Segregation of Pt to the coincidence interface of Mo(110) with TiN(001)", "series": ["Guests at the coincidence interface of Mo(110) with TiN(001), in which the guest changes", "Pt at the interfaces of Mo (bcc), in which the other material or the faces that meet changes"], "method": "Plane-wave PAW r²SCAN, at a cutoff of 570 eV, with no spin–orbit coupling, zero-point energy or entropy. The periodic cell has 150 sites and one guest for every 0.84 nm² of the interface, 8.2 Å from its images. Its size is fixed, and its second interface, whose atoms are held, is 13.4 Å away across the Mo. The learned potential PET-MAD proposed forms at the interface from 26 starts. r²SCAN relaxed 11 of those forms, mostly the likeliest to be lowest. The perfect crystal, in a cell of 128 sites, was searched likewise. The starts had the guest both on sites and in holes, and an atom that it replaces goes to the perfect crystal. A guest beside a vacancy wasn't tried, and a large one may lie lower there. Nor was it tried on the sites of the TiN or inside that, where it may lie lower. Relaxations ran to 0.015 eV/Å, looser than the program's default, on 5 k-points with a Gaussian smearing of 0.25 eV. Each energy is a single point on 30 k-points, at a smearing of 0.15 eV, with a search for lower electronic states, extrapolated to no smearing. In those the program solves a few k-points and interpolates to the rest, which isn't its default, and the search's trials take a coarser mesh. The other cells' meshes are about as dense. The other methods are such single points on r²SCAN's lowest structures, scaled to their own volume of Mo: PBEsol (480 eV, lengths × 0.9932) and RPBE (480 eV, lengths × 1.008). Neighbours are an element's atoms up to 1.25 times as far as its nearest. A segregation energy is a form's energy less that of the guest's lowest form in the perfect crystal, so a negative one means that the interface binds it. Whether the guest would dissolve or precipitate isn't tested.", "known_errors": "In our tests on 6 cases at interfaces, twice the area moved the lowest segregation energy by 0.04 eV on average (8% of the mean size, and at most 0.11 eV), and the change in the work of separation by 0.07 eV on average (8% of the mean size, and at most 0.18 eV). Harder searches on other potentials found a form over 0.05 eV lower, in the bulk or at the interface, in none of 20 random cases, and on the faces in 4 of 20. None of those tests had a compound wire or SiO2. ", "lab_check": "Too few measurements could be compared to pass or fail our segregation energies at interfaces. Against the only one, a loosely measured enthalpy at Al's interface with Al₂O₃, r²SCAN bound the guest too weakly, by 57% of the measured size.", "clean_interface": {"method": "r²SCAN", "surface_cells_of_wire_and_partner": [12, 10], "angle_between_their_shortest_lattice_vectors_deg": 26.2, "wire_strain_percent": 0, "partner_principal_strains_percent": [-1.9, -4.1], "wire_thickness_A": 13.4, "partner_thickness_A": 8.8, "wire_atoms_in_a_full_layer": 12, "wire_atoms_added_at_the_interface": -2, "wires_outer_layers": [{"atoms": 10, "spacing_from_the_partners_first_layer_A": 2.15}], "pairs_across_the_interface": {"Mo-N": {"shortest_A": 2.19, "within_2.7_A": {"pairs_per_nm2": 11.9, "mean_A": 2.21}}, "Mo-Ti": {"shortest_A": 2.7, "within_3.77_A": {"pairs_per_nm2": 47.5, "mean_A": 2.96}}}, "parted_face": "The faces keep the interface's own arrangement or number of atoms, so they aren't both perfect.", "work_of_adhesion_against_a_perfect_face_J_m2": 2.2, "work_of_parting_one_layer_within_the_wire_J_m2": 5.0, "found_by": "learned potentials' searches over translations and the number of the wire's atoms, with the lowest forms relaxed in r²SCAN. The orientation and termination were chosen, and the interface was kept sharp."}, "in_the_perfect_crystal": [{"form": "in place of Mo", "r²SCAN": {"site_without_the_guest": {"neighbours": "14 Mo at a mean 2.91 Å", "Voronoi_volume_A3": 15.6}, "guest_to_neighbours_A": {"Mo": [2.78, 2.78, 2.78, 2.78, 2.78, 2.78, 2.78, 2.79, 3.1, 3.1, 3.1, 3.1, 3.1, 3.1]}, "guest_Voronoi_volume_A3": 16.1, "largest_move_of_the_host_A": 0.06, "guest_Bader_charge_e": -1.36}}], "at_the_interface": [{"form": "in place of Mo, 1.1 Å from the plane", "such_places_per_nm2": 2.37, "r²SCAN": {"site_without_the_guest": {"neighbours": "1 N at a mean 2.19 Å, 7 Mo at a mean 2.89 Å and 4 Ti at a mean 2.94 Å", "Voronoi_volume_A3": 16.6}, "guest_to_neighbours_A": {"N": [2.18], "Mo": [2.63, 2.78, 2.87, 2.88, 3.01, 3.11, 3.12], "Ti": [2.78, 2.81, 2.96, 2.98]}, "guest_Voronoi_volume_A3": 16.9, "largest_move_of_the_host_A": 0.13, "guest_Bader_charge_e": -1.15, "segregation_energy_eV": -1.19}}, {"form": "interstitial, 1.6 Å from the plane", "such_places_per_nm2": 1.19, "r²SCAN": {"nearest_site_of_the_clean_cell_A": 2.13, "guest_to_neighbours_A": {"Mo": [2.54, 2.54, 2.6, 2.6, 2.64, 2.65, 2.79, 2.79], "Ti": [2.6], "N": [3.35, 3.35, 3.38, 3.39]}, "guest_Voronoi_volume_A3": 14.7, "largest_move_of_the_host_A": 0.49, "guest_Bader_charge_e": -1.56, "segregation_energy_eV": -0.99}}, {"form": "in place of Mo, 1.1 Å from the plane (the roomiest site)", "such_places_per_nm2": 2.37, "r²SCAN": {"site_without_the_guest": {"Voronoi_volume_A3": 17.2}, "guest_to_neighbours_A": {"N": [2.19], "Mo": [2.72, 2.74, 2.83, 2.9, 3.1, 3.18, 3.2], "Ti": [2.81, 2.81, 2.92, 3.06]}, "guest_Voronoi_volume_A3": 17.4, "largest_move_of_the_host_A": 0.13, "guest_Bader_charge_e": -1.11, "segregation_energy_eV": -0.98}}, {"form": "in place of Mo, 1.0 Å from the plane", "such_places_per_nm2": 2.37, "r²SCAN": {"site_without_the_guest": {"neighbours": "1 N at a mean 2.20 Å, 6 Mo at a mean 2.77 Å and 4 Ti at a mean 2.95 Å", "Voronoi_volume_A3": 15.9}, "guest_to_neighbours_A": {"N": [2.2], "Mo": [2.58, 2.78, 2.86, 2.89, 3.04, 3.07, 3.07], "Ti": [2.78, 2.8, 2.94, 2.99]}, "guest_Voronoi_volume_A3": 16.6, "largest_move_of_the_host_A": 0.48, "guest_Bader_charge_e": -1.17, "segregation_energy_eV": -0.88}}, {"form": "in place of Mo, 3.3 Å from the plane", "such_places_per_nm2": 2.37, "r²SCAN": {"site_without_the_guest": {"neighbours": "14 Mo at a mean 2.93 Å", "Voronoi_volume_A3": 16.1}, "guest_to_neighbours_A": {"Mo": [2.75, 2.76, 2.77, 2.82, 2.83, 2.84, 2.85, 2.85, 2.86, 3.03, 3.07, 3.09, 3.17, 3.28]}, "guest_Voronoi_volume_A3": 16.4, "largest_move_of_the_host_A": 0.12, "guest_Bader_charge_e": -1.33, "segregation_energy_eV": -0.78}}, {"form": "in place of Mo, 1.0 Å from the plane", "such_places_per_nm2": 2.37, "r²SCAN": {"site_without_the_guest": {"neighbours": "1 N at a mean 2.22 Å, 7 Mo at a mean 2.87 Å and 4 Ti at a mean 2.95 Å", "Voronoi_volume_A3": 16.0}, "guest_off_that_site_A": 0.32, "guest_to_neighbours_A": {"N": [2.49], "Mo": [2.54, 2.73, 2.84, 2.89, 3.03, 3.04, 3.07, 3.11, 3.16], "Ti": [2.67, 2.95, 3.18]}, "guest_Voronoi_volume_A3": 16.5, "largest_move_of_the_host_A": 0.18, "guest_Bader_charge_e": -1.19, "segregation_energy_eV": -0.77}}], "lowest_form": {"segregation_energy_eV": {"r²SCAN": -1.19, "PBEsol": -1.12, "RPBE": -1.14}, "agreement": "The methods agree on the sign. In r²SCAN, PBEsol and RPBE the interface binds the guest. They span 0.07 eV, or 6% of the largest."}, "cohesion": {"method": "The cell is parted between its two materials by 13 Å of vacuum, with a dipole correction, and relaxed. The change in the work of separation is the guest's energy on the faces less that in its lowest form at the interface (Rice and Wang's measure), so a positive one strengthens it and a negative one embrittles it. This is ideal brittle parting, with no plasticity, and it matters only as far as the guest gathers there. r²SCAN relaxed 6 of the potential's forms on the faces. Some places that would also draw an added Mo atom out of the perfect crystal aren't counted for an added guest. The two materials stay joined at the cell's second interface.", "lab_check": "This sort missed its lab check, of the sign of a guest's effect on adhesion. With the guest in the lowest form that counted on either face, r²SCAN (in some cases r²SCAN+rVV10) had the right sign in 12 of 13 cases where it lowers a measured adhesion, and in 6 of 11 where it raises one (3 of 11 before we found values on oxides' faces unsound, and stopped counting them). With the guest kept on the wire's face those were 9 of 13 and 9 of 11. Most of the measurements are loose, and a bare face can be far more reactive than a real one.", "doubts": ["Some of these results are doubtful; see the notes after them."], "with_the_guest_on_the_face_of_the_wire": {"form": "in place of Mo, 0.2 Å beneath the outermost plane of the face of Mo", "r²SCAN": {"site_without_the_guest": {"neighbours": "8 Mo at a mean 2.80 Å"}, "guest_to_neighbours_A": {"Mo": [2.61, 2.7, 2.71, 2.72, 2.74, 2.93, 2.98, 3.07]}, "largest_move_of_the_host_A": 0.15, "guest_Bader_charge_e": -1.22, "change_in_work_function_eV": 0.03, "segregation_energy_eV": -1.93}, "change_in_work_of_separation_eV_per_guest": {"r²SCAN": -0.74, "PBEsol": -0.65, "RPBE": -0.71}, "at_this_coverage": {"r²SCAN": {"J_m2": -0.14, "percent_of_the_clean_work": -4.7}}, "agreement": "The methods agree on the sign. In r²SCAN, PBEsol and RPBE it lowers the work of separation of the interface. They span 0.09 eV, or 12% of the largest."}, "with_the_guest_on_the_face_of_the_other_material": {"form": "added, 2.6 Å beyond the outermost plane of the face of TiN", "r²SCAN": {"guest_to_neighbours_A": {"Ti": [2.17]}, "largest_move_of_the_host_A": 0.64, "guest_Bader_charge_e": -0.84, "change_in_work_function_eV": 1.27, "segregation_energy_eV": 1.3}, "change_in_work_of_separation_eV_per_guest": {"r²SCAN": 2.49, "PBEsol": 3.1, "RPBE": 2.16}, "at_this_coverage": {"r²SCAN": {"J_m2": 0.47, "percent_of_the_clean_work": 15.9}}, "agreement": "The methods agree on the sign. In r²SCAN, PBEsol and RPBE it raises the work of this parting, which isn't the easiest. They span 0.94 eV, or 30% of the largest."}, "notes_on_the_results": {"doubts": ["So its faces are metastable, and the value of a guest that disturbs them is unsure by up to about 1.6 eV."]}}, "structure": {"about": "The lowest form at the interface, relaxed in r²SCAN, in Å, from the guest outwards. The interface is normal to z.", "cell": [[8.186, 0.0, 0.0], [1.819, 10.29, 0.0], [0.0, 0.0, 22.202]], "atoms": "Pt 0.00 0.00 0.00; N -0.09 -0.03 2.17; Mo -1.08 0.75 -2.28; Mo -1.84 -2.09 -0.01; Ti 1.94 -0.04 2.00; Ti -0.15 2.03 1.95; Mo 1.67 0.69 -2.23; Mo -0.14 -1.85 -2.20; Ti -2.15 -0.04 2.04; Ti -0.05 -2.09 2.12; Mo 1.75 -2.45 -0.03; Mo 2.21 2.18 -0.17; Mo -2.47 1.89 -0.13; N 1.90 2.02 2.03; N 1.97 -2.09 2.15; N -2.21 2.01 2.06; N -2.10 -2.08 2.17; Mo 3.90 -0.43 -0.08; Mo 2.65 -1.82 -2.30; Mo -0.51 4.08 -0.06; Mo 0.82 3.37 -2.23; Mo -2.92 -1.85 -2.31; Mo -0.28 -4.22 0.00; Ti -0.10 -0.02 4.26; Mo -1.93 3.31 -2.30; Mo -3.77 0.76 -2.29; N 3.98 -0.04 2.10; Mo 0.78 -0.56 -4.47; N -0.21 4.07 2.10; N -0.15 2.02 4.14; N 1.95 -0.03 4.21; N -0.02 -4.17 2.16; N -2.16 -0.03 4.19; N -0.06 -2.09 4.26; Ti 3.94 2.02 1.99; Ti 1.85 4.07 2.02; Mo -0.13 2.02 -4.49; Mo -1.93 -0.54 -4.50; Ti 1.90 2.03 4.18; Mo 0.85 -4.38 -2.32; Ti 2.03 -4.14 2.10; Ti -2.24 4.10 2.03; Ti -2.07 -4.14 2.12; Ti -4.16 -2.08 2.11; Ti -2.20 2.02 4.18; Ti 1.98 -2.09 4.26; Ti -2.10 -2.08 4.26; Mo -1.94 -4.38 -2.24; Mo 3.50 3.28 -2.28; Mo -3.89 -3.77 0.01; Mo -1.04 -3.12 -4.48; Mo 2.59 2.02 -4.50; Mo -2.86 2.03 -4.51; Mo 3.49 -0.54 -4.51; Mo 1.67 -3.12 -4.51; Ti 3.98 -0.03 4.21; Ti -0.20 4.07 4.20; Ti -0.02 -4.16 4.24; N 3.91 4.10 2.09; Mo 4.12 4.47 -0.10; N 3.94 2.02 4.18; N 1.85 4.08 4.18; N -4.10 -4.13 2.17; N 2.03 -4.15 4.26; N -2.24 4.08 4.22; N -2.06 -4.15 4.27; N -4.15 -2.09 4.26; N -0.10 -0.03 6.37; Mo -1.03 4.60 -4.49; Mo -3.76 -3.12 -4.52; Mo 1.68 4.60 -4.51; Ti -0.15 2.03 6.35; Ti 1.96 -0.02 6.42; Ti -2.16 -0.02 6.36; Ti -0.05 -2.09 6.43; Mo -1.04 0.74 -6.72; Mo -4.69 -4.45 -2.30; N 1.90 2.02 6.35; Mo 1.67 0.74 -6.73; Mo -0.14 -1.83 -6.73; N -2.20 2.03 6.35; Ti 3.90 4.08 4.20; N 1.99 -2.09 6.43; N -2.11 -2.09 6.41; Ti -4.10 -4.15 4.26; Mo 2.59 -1.83 -6.72; N 3.99 -0.03 6.39; Mo -2.86 -1.84 -6.73; Mo 0.77 3.32 -6.73; N -0.19 4.08 6.36; N -0.01 -4.15 6.40; Mo -3.76 0.74 -6.71; Mo -1.93 3.31 -6.73; Ti 3.95 2.03 6.39; Ti 1.87 4.07 6.36; Mo 4.42 4.60 -4.52; Ti 2.04 -4.16 6.42; Ti -2.25 4.07 6.41; Ti -4.16 -2.08 6.42; Ti -2.06 -4.16 6.44; Mo 0.76 -4.40 -6.73; Mo 3.49 3.31 -6.72; Mo -1.95 -4.41 -6.73; Ti -0.09 0.02 8.49; N 3.90 4.08 6.39; N -0.14 2.02 8.36; N -4.11 -4.15 6.43; N -2.14 -0.03 8.42; N 1.93 0.02 8.58; N -0.06 -2.06 8.62; Ti 1.94 2.08 8.54; Ti -2.07 -2.07 8.53; Mo 0.77 -0.57 -8.97; Ti -2.22 1.97 8.54; Ti 1.95 -2.12 8.59; Mo -1.93 -0.55 -8.99; Mo -0.14 2.02 -9.02; Mo -4.69 -4.41 -6.72; Ti -0.20 4.03 8.49; Ti 3.96 -0.08 8.63; Ti -0.03 -4.17 8.53; Mo 2.58 1.99 -8.93; N 1.85 4.08 8.42; Mo -1.05 -3.12 -8.99; Mo 3.49 -0.52 -8.91; Mo -2.86 2.06 -8.92; Mo 1.65 -3.11 -8.93; N 3.95 2.02 8.54; N -2.21 4.03 8.58; N 2.03 -4.16 8.62; N -4.14 -2.08 8.62; N -2.04 -4.18 8.62; Mo -1.05 4.62 -8.97; Mo -3.74 -3.12 -8.94; Mo 1.65 4.60 -8.99; Ti 3.94 4.13 8.63; Ti -4.06 -4.12 8.59; Mo 4.42 4.57 -8.91; Mo -0.14 -1.89 10.82; Mo 1.65 0.63 10.93; Mo -1.08 0.74 11.09; Mo 2.65 -1.82 -11.02; Mo 0.79 3.31 11.09; Mo -1.94 3.42 10.93; Mo -2.94 -1.82 -11.09; Mo -3.73 0.81 -11.07; Mo -1.97 -4.35 10.82; Mo 0.84 -4.42 -11.09; Mo 3.44 3.24 -11.07; Mo -4.76 -4.42 -11.02"}, "run_times": ["relaxations with the learned potential PET-MAD, which propose the guest's sites, 3 runs (128 to 150 atoms): 104 to 272 s each on 16 vCPUs (AMD EPYC).", "r²SCAN relaxation, 21 runs (128 to 151 atoms): 215 to 1,194 s each on 8 vCPUs (AMD EPYC, AMD EPYC 9755, Intel Xeon).", "r²SCAN single point, with a search for lower electronic states, in the DFT code, 8 runs (128 to 151 atoms): 343 to 1,930 s each on 16 vCPUs (AMD EPYC, Intel Xeon, Intel Xeon 6975P-C).", "PBEsol stresses of the perfect crystal, for its lattice, in the DFT code (1 atoms): 5 s on 16 vCPUs (AMD EPYC).", "PBEsol single point, with a search for lower electronic states, in the DFT code, 3 runs (128 to 150 atoms): 385 to 885 s each on 16 vCPUs (Intel Xeon, Intel Xeon 6975P-C).", "RPBE stresses of the perfect crystal, for its lattice, in the DFT code (1 atoms): 4 s on 16 vCPUs (AMD EPYC).", "RPBE single point, with a search for lower electronic states, in the DFT code, 3 runs (128 to 150 atoms): 377 to 618 s each on 16 vCPUs (Intel Xeon, Intel Xeon 6975P-C).", "r²SCAN single point, with a search for lower electronic states, in the DFT code, 4 runs (150 to 151 atoms): 50 to 114 s each on one H100.", "PBEsol single point, with a search for lower electronic states, in the DFT code, 4 runs (150 to 151 atoms): 25 to 50 s each on one H100.", "RPBE single point, with a search for lower electronic states, in the DFT code, 4 runs (150 to 151 atoms): 28 to 45 s each on one H100.", "r²SCAN relaxation, 12 runs (150 to 151 atoms): 21 to 54 s each on one H100."]}